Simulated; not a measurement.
{"formula": "ScRhTe", "space_group": "F-43m", "property": "Raman spectrum", "method": {"name": "harmonic modes at Γ, from force constants, Born charges and Raman tensors by perturbation theory in r²SCAN, with Placzek's formula for a powder's areas at 532 nm and 300 K, off resonance", "program": "Our DFT code, with our own scripts for the modes, their symmetries and their areas", "known_error": "In our tests on 40 insulators, half of 110 measured Raman lines were met within 1.4%, and nine in ten within 7%; the line of largest area was the one that is measured strongest in 8 of 10 crystals (whose spectra we took from memory), and no efficiency was set against a measured one."}, "notes": ["Strongest means of largest area. Widths aren't calculated, and a narrow line may stand taller.", "Only a few kinds of bond are examined in naming a mode's motion, so it may also stretch others.", "Stability away from Γ wasn't calculated.", "The values leave out spin–orbit coupling."], "caution": "Some of these results are doubtful; see the notes after them.", "structure": {"cell": {"a": 6.276}, "sites": [["Sc", "4a", 0, 0, 0], ["Rh", "4c", 0.25, 0.25, 0.25], ["Te", "4b", 0.5, 0.5, 0.5]], "relaxed_in": "r²SCAN", "starting_structure": "a calculated one from the Materials Project"}, "values": {"lines_allowed_by_symmetry": 2, "strongest_line_cm-1": 169, "strongest_line_percent_of_area": 96, "strongest_line_efficiency_1e-9_per_cm_per_sr": 41000, "total_efficiency_1e-9_per_cm_per_sr": 42000, "lines": [{"frequency_cm-1": 169, "symmetry": "T2", "area_percent_of_strongest": 100, "kinetic_energy_and_motion": "Rh 52%, Te 48%; stretches Rh–Te"}, {"frequency_cm-1": 224, "symmetry": "T2", "area_percent_of_strongest": 5, "kinetic_energy_and_motion": "Sc 83%"}], "optical_modes_by_where_symmetry_allows_them": {"Raman and infrared": "2T2"}, "mean_electronic_permittivity": 15.08}, "ground_state": {"method": "r²SCAN", "program": "our DFT code", "energy_above_hull_meV_per_atom": 0, "magnetic_order": "none"}, "repeats": [{"of": "the Raman spectrum", "report": ["The force constants were calculated again, by displacements in VASP with r²SCAN, on the first calculation's structure, with no atom relaxed again. The highest mode lies at 224 cm⁻¹. The line at 169 cm⁻¹ moves to 168. The strengths weren't repeated, so the choice of the strongest line is the first calculation's. They would be compared in PBEsol, whose gap here is under the 1 eV that VASP's permittivity needs to settle.", "A value that rests on strengths which weren't repeated (here the scattering efficiency of the strongest Raman line above 50 cm⁻¹; the scattering efficiency of all the Raman lines above 50 cm⁻¹, longitudinal ones aside; the share of the strongest Raman line in the spectrum's area) isn't checked by this."], "run_times": {"this_calculation": ["Our DFT code, r²SCAN DFPT Γ-point phonons with their ground state (3 atoms, 7×7×7 k-mesh): 12 s on 4 vCPUs (AMD EPYC).", "Our DFT code, PBEsol DFPT Raman tensors and χ⁽²⁾ with their ground state (3 atoms, 5×5×5 k-mesh, 14×14×14 k-mesh for the density and further k-points of its own for the field's response): 1.7 min on 16 vCPUs (AMD EPYC)."]}}], "notes_on_the_results": {"notes": ["With a least direct gap of only 0.84 eV in r²SCAN, the Raman strengths are rough, and in our test a gap of 1.2 eV gave ZnO the wrong strongest line. They grow fast as a gap narrows, so any error in the gap shows in them, and a laser of 2.33 eV that is near the real gap, or above it, gives other strengths, by resonance.", "Polar modes are given at their transverse frequencies, with only the Raman area that is scattered within about 15 cm⁻¹ of those. Their longitudinal and oblique waves scatter at other frequencies, up to 249 cm⁻¹, and are left out of the lines, the total and the shares.", "The remaining notes are on the crystal's structure and ground state.", "Without spin–orbit coupling, a narrow gap in r²SCAN of a compound of Sb, Te, Hg or Tl can be too wide as well as too narrow."]}, "run_times": {"this_property": ["Our DFT code, r²SCAN DFPT Γ-point phonons, permittivity and Born charges with their ground state (3 atoms, 7×7×7 k-mesh, further k-points of its own for the field's response): 24 s on 4 vCPUs (AMD EPYC).", "Our DFT code, r²SCAN DFPT Raman tensors and χ⁽²⁾ with their ground state (3 atoms, 5×5×5 k-mesh, 11×11×11 k-mesh for the density and further k-points of its own for the field's response): 58 s on 16 vCPUs (AMD EPYC).", "Together these used 17 vCPU-minutes."]}}